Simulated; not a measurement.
{"formula": "Ti3O5(OH)2", "space_group": "C2/m", "property": "relaxed structure and formation energy", "method": {"name": "r²SCAN+rVV10", "program": "dft", "known_error": "On layered crystals in our tests, it missed measured formation enthalpies by 0.08 eV per atom and volumes by 1.9% on average. Its competing phases and elements may have used any of our builds. Put on one zero, their energies agreed within 0.13 meV per atom in nine of ten, but about one magnetic run in fifty ended in another state."}, "notes": ["The hull is built from a list of measured and predicted phases of these elements, in the same method. Most of those were relaxed by a learned potential and then loosely by DFT, which in a few left the potential's cell as it was.", "In our tests the cohesive energies of 22 transition metals missed by 0.4 eV per atom on average, and a compound carries its elements' errors in proportion.", "A label such as Ti1 counts that element's sites, in the structure's order.", "In a wide-gap oxide of Ti, V, Nb, Ta, Mo or W, the gap in r²SCAN+rVV10 is typically 0 to 15% below the measured edge of absorption, by our tests."], "structure": {"cell": {"a": 15.793, "b": 3.724, "c": 9.412, "beta": 98.29}, "sites": [["Ti", "4i", 0.1229, 0, 0.349], ["Ti", "4i", 0.1736, 0, 0.0172], ["Ti", "4i", 0.2286, 0, 0.7162], ["O", "4i", 0.0131, 0, 0.3581], ["O", "4i", 0.0779, 0, 0.1165], ["O", "4i", 0.133, 0, 0.8322], ["O", "4i", 0.1695, 0, 0.545], ["O", "4i", 0.2393, 0, 0.244], ["O", "4i", 0.2936, 0, 0.9545], ["O", "4i", 0.3467, 0, 0.6699], ["H", "4i", 0.0163, 0, 0.104], ["H", "4i", 0.044, 0, 0.6983]], "relaxed_in": "r²SCAN+rVV10", "before_relaxation": {"source": "a calculated one from the Materials Project", "space_group": "C2/m", "cell": {"a": 16.74, "b": 3.778, "c": 9.507, "beta": 100.28}, "sites": [["Ti", "4i", 0.1271, 0, 0.3397], ["Ti", "4i", 0.1771, 0, 0.007], ["Ti", "4i", 0.2311, 0, 0.7113], ["O", "4i", 0.0217, 0, 0.3448], ["O", "4i", 0.0868, 0, 0.1059], ["O", "4i", 0.1393, 0, 0.8204], ["O", "4i", 0.1746, 0, 0.5368], ["O", "4i", 0.2386, 0, 0.2476], ["O", "4i", 0.2925, 0, 0.9601], ["O", "4i", 0.3452, 0, 0.6755], ["H", "4i", 0.0282, 0, 0.0948], ["H", "4i", 0.037, 0, 0.6942]]}}, "values": {"formation_energy_eV_per_atom": -2.713, "energy_above_hull_meV_per_atom": 89, "cohesive_energy_eV_per_atom": 5.99, "band_gap_eV": 3.54, "gap_is_direct": false, "least_direct_gap_eV": 3.59, "density_g_per_cm3": 3.12, "volume_Å3_per_atom": 11.41, "magnetic_order": "none", "dimensions_of_bonding": 2, "is_polar": false, "nearest_neighbours_Å": {"O–H": 0.96, "Ti–O": 1.74}, "neighbours": {"Ti1": "6 O (4 at 1.75 to 1.94 and 2 at 2.20 to 2.21 Å) [TiO₆ octahedron, uneven bonds, angles 74 to 105°]", "Ti2": "6 O at 1.77 to 2.23 Å [TiO₆ octahedron, uneven bonds, angles 78 to 107°]", "Ti3": "6 O (1 at 1.74, 4 at 1.95 to 1.99 and 1 at 2.33 Å) [TiO₆ octahedron, uneven bonds, angles 75 to 105°]", "O1": "1 H at 0.98 Å and 1 Ti at 1.75 Å", "O2": "1 H at 0.96 Å and 2 Ti at 1.89 and 2.20 Å (Ti–O–Ti 109°)", "O3": "1 H at 1.75 Å (bonded to another atom) and 2 Ti at 1.77 and 1.99 Å (Ti–O–Ti 110°)", "O4": "2 Ti at 1.74 and 1.89 Å (171° apart)", "O5": "4 Ti (2 at 1.95, 1 at 2.21 and 1 at 2.23 Å, the nearest two 145° apart)", "O6": "4 Ti (2 at 1.94, 1 at 2.07 and 1 at 2.33 Å)", "O7": "3 Ti (2 at 1.94 and 1 at 1.98 Å)", "H1": "1 O at 0.96 Å, facing 1 O at 2.37 Å (O–H···O 127°)", "H2": "1 O at 0.98 Å, facing 1 O at 1.75 Å (O–H···O 167°)"}, "shortest_distances_of_other_pairs_Å": {"Ti–Ti": 3.08}, "lowest_mixture_of_other_formulas": [{"formula": "TiO2", "space_group": "Pbcn", "share_of_atoms": 0.75, "formation_energy_eV_per_atom": -3.38, "structure_is_from": "the Materials Project"}, {"formula": "H2O", "space_group": "R-3", "share_of_atoms": 0.25, "formation_energy_eV_per_atom": -1.067, "structure_is_from": "the Materials Project"}], "energy_above_that_mixture_meV_per_atom": 89}, "measured": ["Measured on H2Ti3O7 (layered trititanate, C2/m): band gap 3.65 eV (nanostructure, UV-vis diffuse reflectance).", "Measured: volume 11.31 Å³/atom (300 K, diffraction)."], "notes_on_the_results": {"notes": ["DFT reaches this structure both by itself and after a learned potential has taken the relaxation's first steps. No distortion of lower symmetry was looked for, except any that an order of spins or orbitals brings, so the crystal may be unstable against one.", "Through its 6 O, Ti1 shares edges with 3 Ti, and corners with 3 Ti (Ti–O–Ti 148 to 171°). Through its 6 O, Ti2 shares edges with 6 Ti, and corners with 2 Ti (Ti–O–Ti 147°). Through its 6 O, Ti3 shares edges with 5 Ti, and corners with 3 Ti (Ti–O–Ti 145 to 171°).", "The strongest bonds, judged by their lengths, form layers, and the shortest contact between those is O–H at 1.75 Å. Between atoms other than H it is O–O at 2.71 Å.", "The formation energy is relative to ω-Ti (lower in r²SCAN+rVV10 than its usual form), O₂ molecules and H₂ molecules.", "Another structure of this formula, one from the Materials Project in space group Cm, lies 38 meV per atom below the crystal. That structure has a formation energy of −2.751 eV per atom and 11.2 Å³ per atom, and is listed with 24 atoms in its primitive cell. On its own mesh of k-points, that structure's gap is 3.4 eV in r²SCAN+rVV10.", "The TiO₂ in the mixture lies 9 meV per atom below its usual form, which is in space group P4_2/mnm (COD 9001681).", "No moments survive from a start with parallel spins.", "The band gap is indirect, from a point near k = (0.22, 0.13, 0.2) to the zone-boundary point k = (1, 0, 0). The least direct gap lies at a point near k = (0.3, 0, 0.2). Here k is in the reciprocal axes of the conventional cell."]}, "run_times": {"relaxation_and_ground_state": ["r²SCAN+rVV10 single point, 2 runs (24 atoms, 36 k-points, spin-polarised): 8 s each on 16 vCPUs (AMD EPYC).", "r²SCAN+rVV10 relaxation, 4 runs (24 atoms): from 8 s (24 k-points, 3 steps) to 12 s (36 k-points, 9 steps) on 16 vCPUs (AMD EPYC), summing to 40 s.", "r²SCAN+rVV10 single point with band energies, 3 runs (24 atoms, 36 k-points): from 7 s (bands at 15 k-points) to 11 s (bands at 89 k-points) on 16 vCPUs (AMD EPYC), summing to 26 s.", "Together these used 22 vCPU-minutes."]}}